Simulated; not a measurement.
{"formula": "KC3O4N3", "space_group": "C2/m", "property": "Bader charges", "method": {"name": "r²SCAN, with Bader's analysis of the density", "program": "our DFT code", "known_error": "In our tests on over 100 crystals, our DFT code's and VASP's mean charges of an element differed by 0.01 e in the median, and by about 0.3 e at most, in perchlorates, where our DFT code's match a calculation with all the electrons."}, "notes": ["Sites are numbered by element in the order of the structure's list, and are given only where an element's atoms differ by 0.05 e or more.", "A Bader charge is not an oxidation state: in a salt it's usually smaller, and in an alloy it also counts how the atoms share the space.", "Our own script averages the atoms' charges, and gives any maximum of the density on a bond between two like atoms of a non-metal or metalloid to those atoms.", "The remaining notes are on the crystal's structure and ground state.", "The gap in r²SCAN is typically 20 to 30% too narrow, by our tests."], "structure": {"cell": {"a": 11.751, "b": 9.658, "c": 5.267, "beta": 112.05}, "sites": [["K", "4i", 0.1654, 0, 0.3703], ["C", "4g", 0, 0.4262, 0], ["C", "8j", 0.081, 0.3893, 0.8661], ["O", "8j", 0.0534, 0.1553, 0.8117], ["O", "8j", 0.1917, 0.2518, 0.6901], ["N", "4i", 0.3708, 0, 0.2082], ["N", "8j", 0.1105, 0.2586, 0.7871]], "relaxed_in": "r²SCAN", "starting_structure": "a measured one from the Crystallography Open Database"}, "values": {"mean_charges_e": {"K": 0.91, "C": 0.64, "O": -0.53, "N": -0.23}, "charges_of_unlike_sites_e": {"C1": 0.01, "C2": 0.95, "N1": -1.23, "N2": 0.27}, "mean_basin_volumes_Å3": {"K": 20.9, "C": 8.8, "O": 15.6, "N": 9.6}}, "ground_state": {"method": "r²SCAN", "program": "our DFT code", "energy_above_hull_meV_per_atom": 700, "magnetic_order": "none"}, "run_times": {"this_property": ["Our DFT code, r²SCAN single point with Bader charges (22 atoms, 147 k-points): 10 s on 16 vCPUs (AMD EPYC)."]}}